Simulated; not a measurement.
{"material": "P6₃/mmc Ti₃Al(10-10) on Fm-3m HfN(100)", "family": "joints between two conductors", "design": {"substrate": "HfN", "film": "Ti3Al", "fit": 1}, "method": "One abrupt interface between two stoichiometric slabs in vacuum, at 0 K, with the film strained to the substrate. Indices are on the axes of each space group's standard setting. Each crystal was relaxed beforehand in r²SCAN+rVV10 in VASP. The learned potential PET-MAD ranked its faces and endings, and with D3 chose the arrangement, and but for magnetic metals and some other magnets set the film's thinning and inner displacements and each slab's far face, which DFT holds as they are. r²SCAN+rVV10 in our DFT code (PAW, 480 eV, dipole correction) relaxed up to 6 Å on each side of the interface, and the same atoms of each slab alone, for up to three pairs of endings. The values are those of the pair with the highest work of separation less the cost of its two cuts, which is the potential's less what the bare slabs gain in DFT.", "check_against_measurements": {"summary": "The works were compared with published values for 30 pairs. The 6 pairs of solid elements, whose values rest on estimated surface energies, were 0.27 J/m² off (root mean square), but the 24 of a metal on a carbide, nitride or boride, mostly measured as liquid drops and then raised by 28% (the median by which the solid metals' calculated surface energies exceed their liquids' measured surface tensions), were 1.3 J/m² too high on average, and their differences hardly beat predicting none (1.15 against 1.26 J/m²). The work functions of 41 faces, nearly all of elements, were 0.31 eV off, and 0.11 eV too low on average. Works between other compounds, and the distance, are unchecked. About a fifth of the library was added after this comparison: most of its magnets, ordered alloys and semimetals, every crystal of over 24 atoms, and those with Pr, Nd or a noble gas.", "properties": {"work of separation": {"bar": "missed, with an error in a change of 1.18 J/m², against a bar of 0.45 and 1.44 for predicting no change", "least_change_taken_as_resolved": "1.45 J/m²"}, "contact potential": {"bar": "missed, with an error in a change of 0.41 eV, against a bar of 0.30 and 0.82 for predicting no change", "least_change_taken_as_resolved": "0.45 eV"}}}, "warnings": ["Nothing tests how far the two crystals would react in time, or whether this interface could be grown. Other faces, endings or oxygen contents can give very different values."], "substrate": {"formula": "HfN", "space_group": "Fm-3m", "lattice_lengths_A": [4.514, 4.514, 4.514], "face": "(100)", "cells_in_the_ending": 1, "outer_planes_before_relaxing": "HfN, HfN at 2.3 Å", "on_the_relaxed_bare_face": "each element's outermost atom lies at a depth of 0.0 Å for N and 0.2 Å for Hf", "bare_work_function_eV": 2.18}, "film": {"formula": "Ti3Al", "space_group": "P6_3/mmc", "lattice_lengths_A": [5.74, 5.74, 4.624], "face": "(10-10)", "cells_in_the_ending": 1, "outer_planes_before_relaxing": "Ti₂, TiAl at 0.8 Å, TiAl at 2.5 Å", "on_the_relaxed_bare_face": "each element's outermost atom lies at a depth of 0.0 Å for Ti and 0.6 Å for Al", "note": "The lattice lengths are the unstrained crystal's, and the bare levels the strained film's.", "bare_work_function_eV": 3.7}, "fit": "3 cells of Ti₃Al(10-10) on 8 of HfN(100), with [0001] along [001], in 81.5 Å² and 168 atoms; the film is strained by +4.9% and −2.4% in the plane and −1.5% along its normal", "values": {"work_of_separation_J_per_m2": 3.18, "shortest_distance_across_A": 2.18, "contact_potential_eV": 1.52}, "standard_errors": {"work_of_separation_J_per_m2": 0.08, "contact_potential_eV": 0.31, "shortest_distance_across_A": 0.02}, "definitions": {"work_of_separation_J_per_m2": "The energy to part the interface into two relaxed slabs, with the film still strained.", "shortest_distance_across_A": "The shortest distance between an atom of the substrate and one of the film.", "contact_potential_eV": "The film's work function less the substrate's, on the bare faces that join.", "standard_errors": "Rough allowances for tied endings, a field in a slab, charge in r²SCAN's bands or a semimetal's gap on the k-mesh. They aren't statistical, and leave out the method's own error."}, "search": ["the learned potential PET-MAD, with D3's dispersion, relaxed 32 placings of 2 pairs of endings, and has a work of separation of 2.94 J/m² for this one", "HfN ends, before relaxing and in one cell of its face, in HfN, HfN at 2.3 Å", "Ti₃Al ends, before relaxing and in one cell of its face, in Ti₂, TiAl at 0.8 Å, TiAl at 2.5 Å"], "other_endings": ["in the same DFT with Ti₃Al ending in TiAl, Ti₂ at 0.8 Å, Ti₂ at 2.5 Å, which ranks 0.08 J/m² behind: contact potential +2.13 eV and work of separation 3.02 J/m², with a bare work function of 4.31 eV for Ti₃Al and Ti–N nearest across (its joined cell's furthest atom, of Ti, moved 0.87 Å)", "another pair of endings ties with the first, in this ranking or in the potential's alone, so its values could have come first"], "bonding": "shortest distance across 2.18 Å (Ti–N, the film's atom first); contacts within 1.17 times their covalent radii and 0.7 Å of both atoms' shortest: Ti–N 6.1 per nm² at 2.18–2.23 Å, Ti–Hf 9.8 per nm² at 2.80–2.94 Å, Al–Hf 7.4 per nm² at 2.93–3.35 Å", "structure": {"cell_A": [[3.192, 3.192, 0.0], [-12.768, 12.768, 0.0], [0.0, 0.0, 40.32]], "symbols": "Hf N Hf N Hf N Hf N Hf N Hf N Hf N Hf N Hf N Hf N Hf N Hf N Hf N Hf N Hf N Hf N Hf N Hf N Hf N Hf N Hf N Hf N Hf N Hf N Hf N Hf N Hf N Hf N Hf N Hf N Hf N Hf N Hf N Hf N Hf N Hf N Hf N Hf N Hf N Hf N Hf N Hf N Hf N Hf N Hf N Hf N Hf N Hf N Ti Ti Al Ti Ti Al Ti Ti Ti Ti Al Ti Ti Al Ti Ti Ti Ti Al Ti Ti Al Ti Ti Ti Ti Al Ti Ti Al Ti Ti Ti Ti Al Ti Ti Al Ti Ti Ti Ti Al Ti Ti Al Ti Ti Ti Ti Al Ti Ti Al Ti Ti Ti Ti Al Ti Ti Al Ti Ti Ti Ti Al Ti Ti Al Ti Ti", "substrate_atoms": 96, "positions_from_the_learned_potential_A": [[-7.98, 11.17, 7.17], [-9.57, 9.58, 6.97], [-9.57, 9.57, 9.33], [-7.98, 11.17, 9.3], [-7.98, 11.17, 11.58], [-9.58, 9.58, 11.58], [-9.58, 9.58, 13.82], [-7.98, 11.17, 13.79], [-7.98, 11.17, 16.02], [-9.58, 9.58, 16.1], [-9.58, 9.58, 18.35], [-7.98, 11.17, 18.16], [-11.17, 11.17, 7.17], [-9.57, 12.77, 6.97], [-9.57, 12.77, 9.33], [-11.17, 11.17, 9.3], [-11.17, 11.17, 11.58], [-9.58, 12.77, 11.58], [-9.58, 12.77, 13.81], [-11.17, 11.17, 13.83], [-7.99, 14.37, 16.09], [-9.58, 12.77, 16.11], [-9.56, 12.75, 18.43], [-11.15, 11.15, 18.33], [-4.78, 7.98, 7.17], [-6.38, 6.38, 6.97], [-6.38, 6.38, 9.33], [-4.78, 7.98, 9.3], [-4.79, 7.98, 11.58], [-6.38, 6.38, 11.58], [-6.38, 6.38, 13.82], [-4.78, 7.98, 13.81], [-4.79, 7.98, 16.07], [-6.39, 6.39, 16.16], [-3.23, 9.61, 18.55], [-4.8, 8.0, 18.2], [-7.98, 7.98, 7.17], [-6.38, 9.58, 6.97], [-6.38, 9.57, 9.33], [-7.98, 7.98, 9.3], [-7.98, 7.98, 11.58], [-6.38, 9.58, 11.58], [-6.38, 9.57, 13.81], [-7.98, 7.98, 13.83], [-4.78, 11.17, 16.09], [-6.38, 9.58, 16.11], [-6.4, 9.6, 18.43], [-8.0, 8.01, 18.32], [-1.59, 4.79, 7.17], [-3.19, 3.19, 6.97], [-3.19, 3.19, 9.33], [-1.59, 4.79, 9.3], [-1.6, 4.79, 11.58], [-3.19, 3.19, 11.58], [-0.0, 6.38, 13.83], [-1.6, 4.79, 13.86], [-1.6, 4.79, 16.14], [-3.19, 3.19, 16.11], [-3.19, 3.19, 18.35], [-1.59, 4.79, 18.33], [-4.78, 4.79, 7.17], [-3.19, 6.38, 6.97], [-3.19, 6.38, 9.33], [-4.78, 4.79, 9.3], [-4.79, 4.79, 11.58], [-3.19, 6.38, 11.58], [-3.19, 6.38, 13.83], [-4.78, 4.78, 13.86], [-1.61, 8.0, 16.14], [-3.19, 6.39, 16.16], [-3.25, 6.44, 18.5], [-4.79, 4.79, 18.37], [-11.17, 14.36, 7.17], [-12.76, 12.77, 6.97], [-12.77, 12.77, 9.33], [-11.17, 14.36, 9.3], [1.6, 1.6, 11.58], [0.0, 0.0, 11.58], [-0.01, 0.01, 13.82], [1.6, 1.6, 13.81], [1.59, 1.6, 16.07], [-12.77, 12.77, 16.16], [-12.74, 12.74, 18.56], [-11.15, 14.35, 18.2], [-1.59, 1.6, 7.17], [0.01, 3.19, 6.97], [0.0, 3.19, 9.33], [-1.59, 1.6, 9.3], [-1.6, 1.6, 11.58], [0.0, 3.19, 11.58], [-0.0, 3.2, 13.83], [-1.6, 1.6, 13.86], [1.61, 4.77, 16.14], [0.0, 3.19, 16.16], [0.05, 3.14, 18.5], [-1.59, 1.6, 18.37], [1.57, 1.63, 33.35], [-9.01, 12.2, 33.35], [-11.7, 11.71, 32.74], [-1.06, 1.07, 32.69], [-10.1, 13.3, 31.04], [-7.98, 11.17, 31.03], [-0.03, 0.04, 30.32], [-10.6, 10.6, 30.32], [-9.0, 12.2, 28.57], [1.56, 1.64, 28.57], [-1.06, 1.07, 27.8], [-11.7, 11.71, 27.87], [-7.98, 11.18, 26.12], [-10.1, 13.3, 26.18], [-10.68, 10.69, 25.42], [-12.72, 12.73, 25.42], [-11.09, 14.29, 23.65], [-8.98, 12.18, 23.61], [-11.56, 11.57, 23.1], [-1.14, 1.15, 23.2], [-10.06, 13.26, 21.28], [-7.99, 11.18, 20.8], [-0.08, 0.09, 21.36], [-10.98, 10.98, 20.47], [-6.95, 10.14, 33.35], [-4.75, 7.95, 33.35], [-7.45, 7.45, 32.74], [-9.57, 9.58, 32.69], [-5.85, 9.05, 31.04], [-3.72, 6.92, 31.03], [-8.54, 8.55, 30.32], [-6.34, 6.35, 30.32], [-4.74, 7.95, 28.57], [-6.96, 10.15, 28.57], [-9.57, 9.58, 27.8], [-7.44, 7.45, 27.87], [-3.72, 6.92, 26.12], [-5.85, 9.05, 26.18], [-6.42, 6.43, 25.42], [-8.46, 8.47, 25.42], [-6.98, 10.17, 23.61], [-4.86, 8.06, 23.65], [-7.59, 7.59, 23.1], [-9.57, 9.57, 22.66], [-5.9, 9.1, 21.28], [-3.67, 6.87, 21.4], [-8.17, 8.17, 20.47], [-6.3, 6.31, 21.36], [-2.69, 5.88, 33.35], [-0.5, 3.69, 33.35], [-3.19, 3.19, 32.74], [-5.32, 5.32, 32.69], [-1.59, 4.79, 31.04], [0.54, 2.66, 31.03], [-4.29, 4.29, 30.32], [-2.09, 2.09, 30.32], [-0.49, 3.69, 28.57], [-2.7, 5.9, 28.57], [-5.32, 5.32, 27.8], [-3.19, 3.2, 27.87], [0.54, 2.67, 26.12], [-1.59, 4.79, 26.18], [-2.17, 2.17, 25.42], [-4.21, 4.22, 25.42], [-2.55, 5.75, 23.67], [-0.63, 3.83, 23.67], [-3.19, 3.2, 22.74], [-5.23, 5.24, 23.2], [-1.6, 4.79, 20.58], [0.48, 2.71, 21.4], [-4.47, 4.47, 20.52], [-1.91, 1.91, 20.52]], "relaxed_positions_A": [[-7.98, 11.17, 7.17], [-9.57, 9.58, 6.97], [-9.57, 9.57, 9.33], [-7.98, 11.17, 9.3], [-7.98, 11.17, 11.58], [-9.58, 9.58, 11.58], [-9.58, 9.58, 13.83], [-7.98, 11.17, 13.79], [-7.98, 11.17, 16.03], [-9.58, 9.58, 16.13], [-9.58, 9.58, 18.38], [-7.98, 11.17, 18.16], [-11.17, 11.17, 7.17], [-9.57, 12.77, 6.97], [-9.57, 12.77, 9.33], [-11.17, 11.17, 9.3], [-11.17, 11.17, 11.58], [-9.58, 12.77, 11.58], [-9.58, 12.77, 13.83], [-11.18, 11.18, 13.82], [-7.99, 14.37, 16.12], [-9.58, 12.77, 16.14], [-9.56, 12.75, 18.47], [-11.15, 11.15, 18.33], [-4.78, 7.98, 7.17], [-6.38, 6.38, 6.97], [-6.38, 6.38, 9.33], [-4.78, 7.98, 9.3], [-4.79, 7.98, 11.58], [-6.38, 6.38, 11.58], [-6.38, 6.38, 13.83], [-4.79, 7.98, 13.82], [-4.79, 7.98, 16.1], [-6.39, 6.39, 16.18], [-3.23, 9.61, 18.61], [-4.8, 7.99, 18.21], [-7.98, 7.98, 7.17], [-6.38, 9.58, 6.97], [-6.38, 9.57, 9.33], [-7.98, 7.98, 9.3], [-7.98, 7.98, 11.58], [-6.38, 9.58, 11.58], [-6.38, 9.57, 13.83], [-7.98, 7.98, 13.82], [-4.78, 11.16, 16.12], [-6.38, 9.57, 16.14], [-6.4, 9.59, 18.47], [-8.0, 8.0, 18.32], [-1.59, 4.79, 7.17], [-3.19, 3.19, 6.97], [-3.19, 3.19, 9.33], [-1.59, 4.79, 9.3], [-1.6, 4.79, 11.58], [-3.19, 3.19, 11.58], [-0.0, 6.38, 13.84], [-1.6, 4.79, 13.85], [-1.6, 4.79, 16.16], [-3.19, 3.19, 16.12], [-3.19, 3.19, 18.38], [-1.6, 4.79, 18.32], [-4.78, 4.79, 7.17], [-3.19, 6.38, 6.97], [-3.19, 6.38, 9.33], [-4.78, 4.79, 9.3], [-4.79, 4.79, 11.58], [-3.19, 6.38, 11.58], [-3.2, 6.39, 13.84], [-4.79, 4.79, 13.85], [-1.61, 8.0, 16.16], [-3.19, 6.39, 16.17], [-3.24, 6.43, 18.54], [-4.78, 4.78, 18.34], [-11.17, 14.36, 7.17], [-12.76, 12.77, 6.97], [-12.77, 12.77, 9.33], [-11.17, 14.36, 9.3], [1.6, 1.6, 11.58], [0.0, 0.0, 11.58], [-0.01, 0.01, 13.83], [1.59, 1.6, 13.82], [1.6, 1.6, 16.1], [-12.76, 12.77, 16.18], [-12.74, 12.74, 18.61], [-11.16, 14.35, 18.21], [-1.59, 1.6, 7.17], [0.01, 3.19, 6.97], [0.0, 3.19, 9.33], [-1.59, 1.6, 9.3], [-1.6, 1.6, 11.58], [0.0, 3.19, 11.58], [0.0, 3.19, 13.84], [-1.6, 1.6, 13.85], [1.61, 4.77, 16.16], [0.0, 3.19, 16.17], [0.05, 3.15, 18.54], [-1.6, 1.6, 18.34], [1.56, 1.62, 33.4], [-9.01, 12.2, 33.39], [-11.7, 11.7, 32.78], [-1.06, 1.06, 32.73], [-10.11, 13.3, 31.08], [-7.98, 11.17, 31.07], [-0.03, 0.03, 30.36], [-10.6, 10.6, 30.36], [-9.0, 12.2, 28.61], [1.55, 1.64, 28.61], [-1.06, 1.06, 27.85], [-11.7, 11.7, 27.91], [-7.98, 11.17, 26.16], [-10.11, 13.3, 26.22], [-10.68, 10.68, 25.46], [-12.72, 12.73, 25.46], [-11.1, 14.29, 23.65], [-9.02, 12.21, 23.7], [-11.55, 11.55, 23.12], [-1.19, 1.19, 23.16], [-10.04, 13.23, 21.33], [-7.98, 11.17, 20.85], [-0.07, 0.07, 21.43], [-10.96, 10.96, 20.48], [-6.95, 10.14, 33.4], [-4.76, 7.94, 33.39], [-7.45, 7.45, 32.78], [-9.58, 9.57, 32.73], [-5.85, 9.04, 31.08], [-3.72, 6.91, 31.07], [-8.55, 8.55, 30.36], [-6.34, 6.34, 30.36], [-4.74, 7.94, 28.61], [-6.96, 10.15, 28.61], [-9.57, 9.58, 27.85], [-7.45, 7.45, 27.91], [-3.72, 6.92, 26.16], [-5.85, 9.04, 26.22], [-6.43, 6.43, 25.46], [-8.47, 8.47, 25.46], [-6.94, 10.14, 23.7], [-4.86, 8.05, 23.64], [-7.6, 7.61, 23.12], [-9.58, 9.58, 22.72], [-5.93, 9.12, 21.33], [-3.68, 6.88, 21.41], [-8.2, 8.2, 20.48], [-6.31, 6.31, 21.43], [-2.69, 5.88, 33.4], [-0.5, 3.69, 33.39], [-3.19, 3.19, 32.78], [-5.32, 5.32, 32.73], [-1.59, 4.79, 31.08], [0.53, 2.66, 31.07], [-4.29, 4.29, 30.36], [-2.09, 2.09, 30.36], [-0.49, 3.69, 28.61], [-2.7, 5.89, 28.61], [-5.32, 5.32, 27.85], [-3.19, 3.19, 27.91], [0.53, 2.66, 26.16], [-1.6, 4.79, 26.22], [-2.17, 2.17, 25.46], [-4.21, 4.21, 25.46], [-2.58, 5.77, 23.71], [-0.61, 3.81, 23.71], [-3.19, 3.19, 22.74], [-5.19, 5.19, 23.16], [-1.6, 4.79, 20.55], [0.49, 2.7, 21.41], [-4.49, 4.49, 20.5], [-1.9, 1.9, 20.5]], "largest_force_eV_per_A": 0.068}, "run_times": ["structure search with the learned potential PET-MAD and D3 (168 atoms): 296 s on 16 vCPUs (AMD EPYC).", "r²SCAN+rVV10 relaxation of a slab in our DFT code, 5 runs (72 to 168 atoms): 154 to 2,053 s each on 16 vCPUs (AMD EPYC, Intel Xeon).", "r²SCAN+rVV10 single point of a slab in our DFT code, 5 runs (72 to 168 atoms): 83 to 606 s each on 16 vCPUs (AMD EPYC)."]}